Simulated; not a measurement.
{"material": "Pt(111) on Sr-ended SrZrO₃(010) (orthorhombic perovskite structure)", "family": "metal films on oxides and halides", "design": {"metal": "Pt(111)", "substrate": "SrZrO3(010):Sr"}, "interface": "Pt(111) on Sr-ended SrZrO₃(010) (orthorhombic perovskite structure)", "metal_structure": "fcc", "model": "A clean film on a clean face, at 0 K. It is strained to a common cell with at least six of its atoms to a layer, and never to a smaller one or a multiple of that, even where the two lattices match, so it usually meets the face at many different sites. The work of adhesion is the work to part them, or twice the metal's surface energy if that is less. The contact angle follows from it by the Young–Dupré equation.", "method": "r²SCAN+rVV10 with PAW at 450 eV, in the DFT code. The learned potential PET-MAD searched for the face's reconstruction and the film's placing, and DFT relaxed the lowest that it found, with the ceramic's lower half held and the film's outer layers rigid. There is no dipole correction. Each material's crystal and surface energy, and an insulator's band edges, were calculated once beforehand, and aren't among this design's timed runs.", "check_against_measurements": {"summary": "The work of adhesion was compared with published wetting, mostly read at second hand (Harding 1970, Ogino 1973, Li 1992, Gladkikh 2015, and others). Nearly all is of liquid drops, whose works were divided by 0.78, the median ratio of the liquids' measured tensions to the calculated surface energies. On 46 pairs, changes were 0.73 J/m² off, against 0.84 for predicting none, but changes of substrate alone were no better than predicting none, and Fe, Co and Ni on silica came out about 1 J/m² too low. So the least change is supported only for a change of metal. A single contact angle, fitted to all pairs, does better, at 0.60. Pairs that reacted in the laboratory were left out, though some are allowed here, such as Ti on MgO. The angle was not scored, and the height and the barrier are unchecked. Three pairs that were found later, on Y₂O₃ and BaTiO₃, were missed by 0.4 to 0.6 J/m², and leave those figures nearly as they are. Only 16 of the listed crystals were compared, so the rest are unchecked, as are films of Sb, Bi and compounds.", "properties": {"work of adhesion": {"bar": "missed, with an error in a change of 0.73 J/m² where at most 0.45 was allowed, and 73% of signs right where 80% were needed", "least_change_taken_as_resolved": "0.8 J/m²"}}, "failed": {"a work of adhesion's change between two substrates": "an error in a change of 0.68 J/m², against a bar of 0.45 and 0.60 for predicting no change"}}, "warnings": ["This face's ending names its highest atoms, or an ionic crystal's highest cation, which needn't make up its whole outer plane."], "work_of_adhesion_J_per_m2": 1.11, "work_to_part_J_per_m2": 1.11, "work_to_part_before_sides_relax_J_per_m2": 1.6, "work_to_part_by_PET_MAD_J_per_m2": 0.86, "given_back_as_sides_relax_J_per_m2": {"film": 0.34, "ceramic": 0.14}, "contact_angle_degrees": 118, "metal_surface_energy_J_per_m2": 2.1, "ceramic_surface_energy_mean_of_both_faces_J_per_m2": 1.45, "first_layer_above_highest_ceramic_atom_angstrom": 2.4, "first_layer_to_nearest_ceramic_atom": {"Pt–Sr": {"least_angstrom": 2.88, "mean_angstrom": 3.14, "film_atoms": 15, "film_atoms_near_the_least": 11, "near_means_within_angstrom": 0.35}, "Pt–O": {"least_angstrom": 2.13, "mean_angstrom": 3.0, "film_atoms": 15, "film_atoms_near_the_least": 4, "near_means_within_angstrom": 0.35}, "Pt–Zr": {"least_angstrom": 4.1, "mean_angstrom": 4.8, "film_atoms": 15, "film_atoms_near_the_least": 4, "near_means_within_angstrom": 0.35}}, "in_the_top_angstrom_of_a_cell_of_the_bare_face": "2 O and 2 Sr", "area_angstrom2": 100.9, "film_principal_strains": [0.0241, -0.0155], "angle_as_laid_between_film_shortest_in_plane_bond_and_face_shortest_repeat_degrees": 15.8, "k_mesh": [3, 2, 1], "electron_barrier_with_HSE06_edges_eV": 2.64, "ceramic_HSE06_gap_on_its_mesh_eV": 5.34, "barrier_range_over_the_middle_atoms_eV": 0.75, "barrier_definition": "The bulk's HSE06 conduction edge, lined up on the electrostatic potential at the slab's middle atoms, less the slab's r²SCAN+rVV10 Fermi level. The range is the span of those atoms' line-ups. That span is between single sites of a thin, relaxed slab, and isn't the mean's error. In 173 test designs the innermost atoms alone moved the mean by at most about 0.25 eV.", "bulk_HSE06_and_r2SCAN_edges_seconds_on_16_CPUs": 61, "crystals": ["SrZrO₃ is indexed in Pnma, with a = 5.824 Å, b = 8.187 Å, c = 5.776 Å, as DFT relaxed it. It started from the Crystallography Open Database's entry 1528398, which PET-MAD relaxed first."], "structure_relaxed_by_PET_MAD": {"cell_angstrom": [[5.776, 5.824, 0.0], [-11.552, 5.824, 0.0], [0.0, 0.0, 26.838]], "elements": ["Sr", "Sr", "Sr", "Sr", "Sr", "Sr", "O", "O", "O", "O", "O", "O", "O", "O", "O", "O", "O", "O", "Zr", "Zr", "Zr", "Zr", "Zr", "Zr", "O", "O", "O", "O", "O", "O", "Sr", "Sr", "Sr", "Sr", "Sr", "Sr", "O", "O", "O", "O", "O", "O", "O", "O", "O", "O", "O", "O", "Zr", "Zr", "Zr", "Zr", "Zr", "Zr", "O", "O", "O", "O", "O", "O", "Pt", "Pt", "Pt", "Pt", "Pt", "Pt", "Pt", "Pt", "Pt", "Pt", "Pt", "Pt", "Pt", "Pt", "Pt", "Pt", "Pt", "Pt", "Pt", "Pt", "Pt", "Pt", "Pt", "Pt", "Pt", "Pt", "Pt", "Pt", "Pt", "Pt", "Pt", "Pt", "Pt", "Pt", "Pt", "Pt", "Pt", "Pt", "Pt", "Pt", "Pt", "Pt", "Pt", "Pt", "Pt", "Pt", "Pt", "Pt", "Pt", "Pt", "Pt", "Pt", "Pt", "Pt", "Pt", "Pt", "Pt", "Pt", "Pt", "Pt"], "positions_angstrom": [[-2.834, 5.679, 11.68], [-8.592, 5.724, 11.78], [2.92, 5.677, 11.776], [-0.071, 8.587, 11.76], [-5.938, 8.772, 11.699], [0.1, 2.719, 11.735], [-2.437, 2.964, 11.924], [-2.746, 8.792, 11.945], [-8.434, 8.93, 11.796], [5.377, 5.892, 11.802], [-0.191, 5.65, 11.936], [-6.009, 6.074, 11.928], [1.653, 7.071, 10.117], [-4.051, 7.012, 9.987], [-9.86, 7.027, 10.072], [-4.536, 4.153, 10.163], [-4.574, 9.952, 10.016], [1.171, 4.098, 9.943], [-2.873, 2.902, 9.888], [-2.931, 8.739, 9.878], [-8.676, 8.743, 9.825], [-5.744, 5.852, 9.881], [-5.782, 11.66, 9.843], [0.026, 5.785, 9.868], [-1.693, 4.612, 9.55], [-7.413, 4.573, 9.662], [4.12, 4.578, 9.488], [-1.232, 1.694, 9.502], [-1.211, 7.497, 9.684], [-6.984, 7.494, 9.551], [2.927, 6.005, 7.75], [-2.849, 6.005, 7.75], [-8.625, 6.005, 7.75], [-0.039, 3.093, 7.75], [-5.815, 3.093, 7.75], [-5.815, 8.917, 7.75], [-3.323, 2.802, 7.75], [-3.323, 8.626, 7.75], [2.453, 2.802, 7.75], [-5.341, 5.714, 7.75], [-11.118, 5.714, 7.75], [0.435, 5.714, 7.75], [-1.344, 1.547, 6.087], [-1.344, 7.371, 6.087], [-7.12, 7.371, 6.087], [-1.545, 4.459, 6.086], [-7.321, 4.459, 6.086], [4.231, 4.459, 6.086], [-5.714, 5.855, 5.811], [-11.49, 5.855, 5.811], [0.062, 5.855, 5.811], [-2.95, 2.943, 5.811], [-2.95, 8.767, 5.811], [2.826, 2.943, 5.811], [-4.481, 4.221, 5.501], [-4.481, 10.045, 5.501], [1.296, 4.221, 5.501], [1.592, 7.133, 5.5], [-4.184, 7.133, 5.5], [-9.96, 7.133, 5.5], [-5.561, 6.553, 13.989], [-3.508, 8.533, 13.965], [-6.324, 9.34, 14.62], [-8.994, 10.014, 14.534], [-11.775, 10.96, 14.032], [-2.9, 5.877, 14.593], [-1.625, 10.43, 14.624], [-4.317, 11.171, 14.572], [-7.006, 11.993, 14.5], [-9.742, 12.773, 14.547], [-0.873, 7.729, 14.607], [-8.174, 7.323, 14.577], [-10.837, 8.05, 14.628], [-7.901, 14.774, 14.051], [1.046, 9.678, 14.529], [-4.213, 5.27, 16.87], [-2.289, 7.203, 16.886], [-4.812, 7.836, 16.205], [-7.693, 8.788, 16.881], [-10.431, 9.596, 16.824], [-13.024, 10.265, 16.409], [-0.392, 9.196, 16.853], [-3.134, 9.896, 16.815], [-5.775, 10.722, 16.879], [-8.477, 11.519, 16.784], [-11.197, 12.255, 16.8], [-6.873, 6.135, 16.808], [-3.846, 12.662, 16.857], [-6.588, 13.473, 16.816], [-9.228, 14.26, 16.782], [-3.045, 4.097, 19.072], [-1.12, 6.038, 19.072], [-3.815, 6.815, 19.072], [-6.511, 7.591, 19.072], [-9.206, 8.368, 19.072], [-11.902, 9.145, 19.072], [0.806, 7.98, 19.072], [-1.89, 8.756, 19.072], [-4.585, 9.533, 19.072], [-7.281, 10.309, 19.072], [-9.976, 11.086, 19.072], [0.036, 10.698, 19.072], [-2.66, 11.474, 19.072], [-5.356, 12.251, 19.072], [-8.051, 13.028, 19.072], [-5.356, 6.426, 21.338], [-3.43, 8.368, 21.338], [-6.126, 9.145, 21.338], [-8.821, 9.921, 21.338], [-11.517, 10.698, 21.338], [-2.66, 5.65, 21.338], [-1.505, 10.309, 21.338], [-4.2, 11.086, 21.338], [-6.896, 11.863, 21.338], [-9.591, 12.639, 21.338], [-0.735, 7.591, 21.338], [-8.051, 7.203, 21.338], [-10.747, 7.98, 21.338], [-7.666, 14.581, 21.338], [1.191, 9.533, 21.338]]}, "structure_relaxed_by_DFT": {"cell_angstrom": [[5.776, 5.824, 0.0], [-11.552, 5.824, 0.0], [0.0, 0.0, 26.838]], "elements": ["Sr", "Sr", "Sr", "Sr", "Sr", "Sr", "O", "O", "O", "O", "O", "O", "O", "O", "O", "O", "O", "O", "Zr", "Zr", "Zr", "Zr", "Zr", "Zr", "O", "O", "O", "O", "O", "O", "Sr", "Sr", "Sr", "Sr", "Sr", "Sr", "O", "O", "O", "O", "O", "O", "O", "O", "O", "O", "O", "O", "Zr", "Zr", "Zr", "Zr", "Zr", "Zr", "O", "O", "O", "O", "O", "O", "Pt", "Pt", "Pt", "Pt", "Pt", "Pt", "Pt", "Pt", "Pt", "Pt", "Pt", "Pt", "Pt", "Pt", "Pt", "Pt", "Pt", "Pt", "Pt", "Pt", "Pt", "Pt", "Pt", "Pt", "Pt", "Pt", "Pt", "Pt", "Pt", "Pt", "Pt", "Pt", "Pt", "Pt", "Pt", "Pt", "Pt", "Pt", "Pt", "Pt", "Pt", "Pt", "Pt", "Pt", "Pt", "Pt", "Pt", "Pt", "Pt", "Pt", "Pt", "Pt", "Pt", "Pt", "Pt", "Pt", "Pt", "Pt", "Pt", "Pt"], "positions_angstrom": [[-2.801, 5.668, 11.638], [-8.582, 5.712, 11.709], [2.866, 5.616, 11.694], [-0.071, 8.598, 11.698], [-5.93, 8.714, 11.638], [0.069, 2.755, 11.666], [-2.394, 3.036, 11.901], [-2.712, 8.74, 11.924], [-8.399, 8.902, 11.774], [5.297, 5.932, 11.817], [-0.203, 5.548, 11.915], [-5.991, 6.076, 11.905], [1.612, 7.109, 10.154], [-4.077, 7.04, 9.987], [-9.894, 7.046, 10.083], [-4.512, 4.171, 10.151], [-4.529, 9.999, 10.066], [1.229, 4.138, 9.932], [-2.872, 2.903, 9.859], [-2.929, 8.733, 9.837], [-8.673, 8.723, 9.799], [-5.729, 5.841, 9.837], [-5.793, 11.659, 9.842], [0.025, 5.782, 9.83], [-1.668, 4.59, 9.52], [-7.381, 4.54, 9.669], [4.154, 4.546, 9.491], [-1.251, 1.675, 9.493], [-1.238, 7.466, 9.676], [-7.008, 7.455, 9.538], [2.927, 6.005, 7.75], [-2.849, 6.005, 7.75], [-8.625, 6.005, 7.75], [-0.039, 3.093, 7.75], [-5.815, 3.093, 7.75], [-5.815, 8.917, 7.75], [-3.323, 2.802, 7.75], [-3.323, 8.626, 7.75], [2.453, 2.802, 7.75], [-5.341, 5.714, 7.75], [-11.118, 5.714, 7.75], [0.435, 5.714, 7.75], [-1.344, 1.547, 6.087], [-1.344, 7.371, 6.087], [-7.12, 7.371, 6.087], [-1.545, 4.459, 6.086], [-7.321, 4.459, 6.086], [4.231, 4.459, 6.086], [-5.714, 5.855, 5.811], [-11.49, 5.855, 5.811], [0.062, 5.855, 5.811], [-2.95, 2.943, 5.811], [-2.95, 8.767, 5.811], [2.826, 2.943, 5.811], [-4.481, 4.221, 5.501], [-4.481, 10.045, 5.501], [1.296, 4.221, 5.501], [1.592, 7.133, 5.5], [-4.184, 7.133, 5.5], [-9.96, 7.133, 5.5], [-5.488, 6.527, 13.928], [-3.476, 8.485, 13.893], [-6.237, 9.324, 14.501], [-8.898, 9.993, 14.405], [-11.656, 10.896, 14.058], [-2.799, 5.81, 14.511], [-1.578, 10.4, 14.507], [-4.239, 11.164, 14.451], [-6.908, 11.989, 14.279], [-9.674, 12.752, 14.401], [-0.81, 7.688, 14.497], [-8.103, 7.312, 14.448], [-10.764, 8.058, 14.487], [-7.842, 14.734, 14.064], [1.096, 9.65, 14.429], [-4.246, 5.316, 16.7], [-2.299, 7.26, 16.718], [-4.819, 7.894, 16.16], [-7.694, 8.838, 16.724], [-10.425, 9.648, 16.644], [-13.053, 10.33, 16.482], [-0.394, 9.222, 16.706], [-3.14, 9.943, 16.671], [-5.79, 10.796, 16.714], [-8.454, 11.557, 16.612], [-11.167, 12.29, 16.651], [-6.878, 6.17, 16.657], [-3.846, 12.713, 16.707], [-6.594, 13.513, 16.609], [-9.229, 14.277, 16.634], [-3.087, 4.171, 18.895], [-1.162, 6.112, 18.895], [-3.857, 6.889, 18.895], [-6.552, 7.665, 18.895], [-9.248, 8.442, 18.895], [-11.944, 9.218, 18.895], [0.764, 8.054, 18.895], [-1.932, 8.83, 18.895], [-4.627, 9.607, 18.895], [-7.323, 10.383, 18.895], [-10.018, 11.16, 18.895], [-0.006, 10.772, 18.895], [-2.702, 11.548, 18.895], [-5.397, 12.325, 18.895], [-8.093, 13.101, 18.895], [-5.397, 6.5, 21.162], [-3.472, 8.442, 21.162], [-6.168, 9.218, 21.162], [-8.863, 9.995, 21.162], [-11.558, 10.772, 21.162], [-2.702, 5.724, 21.162], [-1.547, 10.383, 21.162], [-4.242, 11.16, 21.162], [-6.938, 11.936, 21.162], [-9.633, 12.713, 21.162], [-0.776, 7.665, 21.162], [-8.093, 7.277, 21.162], [-10.788, 8.054, 21.162], [-7.708, 14.654, 21.162], [1.149, 9.607, 21.162]]}, "run_times": ["search of a film's placings with PET-MAD (120 atoms): 107 s on 16 vCPUs (AMD EPYC).", "r²SCAN+rVV10 relaxation of a slab, 5 runs (60 to 120 atoms): 57 to 490 s each on 16 vCPUs (AMD EPYC).", "r²SCAN+rVV10 levels of a slab (120 atoms): 78 s on 16 vCPUs (AMD EPYC)."]}